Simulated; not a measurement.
{"formula": "LiEuPSe4", "space_group": "Ama2", "property": "magnetic order and moments", "units": {"net spin moment": "μB per formula unit", "spin moment of Eu": "μB"}, "notes": ["An atom's calculated moment is the spin within a sphere whose radius is about 0.4 of its shortest bond. That isn't what is measured: in an ionic crystal it leaves out part of the ion's spin, a tenth in one test. So no difference from a measured moment is worked out.", "A ground state's magnetic order is among collinear orders.", "A ground state's net spin moment is of the spins alone.", "A ground state's spin moment of Eu is of the spin within an atomic sphere.", "A hybrid's magnetic order is among a few collinear orders from r²SCAN's search.", "The starting structure is a calculated one from the Materials Project, with 14 atoms in the primitive cell.", "Each ground state has the lowest of a few collinear magnetic orders, which needn't be the real crystal's.", "A method without structure_from relaxed the crystal itself. Its time sums all of its runs on this crystal, with any search of magnetic orders. A method with structure_from starts from that ground state, whose runs its time leaves out, and so does one with relaxed_again_from, which then relaxes the crystal by its own method. Runs on elements and free atoms, which many crystals share, are mostly left out too. Machines differ, so like runs' times can differ severalfold. K-points are counted before symmetry."], "notes_on_several_methods": [{"methods": ["LDA", "AM05", "PBE", "PBEsol", "optB86b-vdW", "optB88-vdW", "PBE+D3", "rev-vdW-DF2", "revPBE+D3", "rVV10", "vdW-DF-cx", "vdW-DF2", "vdW-DF3-opt2"], "note": "The ground state's runs didn't search the filling of the open d or f shell, so a state of lower energy, perhaps with a gap, may have been missed."}], "caution": "Some of these results are doubtful; see the notes after them.", "calculated": {"the local density approximation": [{"method": "LDA", "program": "our DFT code", "qualified_as": {"net spin moment": "in its own antiferromagnetic order"}, "values": {"magnetic order": "antiferromagnetic", "net spin moment": 0.0, "spin moment of Eu": 6.7}, "vCPU_hours": 2.7, "longest_run": "Our DFT code, LDA single point with band energies (14 atoms, 294 k-points, bands at 282 k-points, spin-polarised): 2.5 min on 16 vCPUs (AMD EPYC)"}], "GGAs": [{"method": "AM05", "program": "VASP 6.6.1", "qualified_as": {"magnetic order": "undecided", "net spin moment": "in its own antiferromagnetic order"}, "caution": "Some of these results are doubtful; see the notes after them.", "values": {"magnetic order": "antiferromagnetic", "net spin moment": 0.0, "spin moment of Eu": 6.73}}, {"method": "BLYP", "program": "our DFT code", "qualified_as": {"net spin moment": "in its own antiferromagnetic order"}, "caution": "Some of these results are doubtful; see the notes after them.", "values": {"magnetic order": "antiferromagnetic", "net spin moment": 0.0, "spin moment of Eu": 6.78}, "vCPU_hours": 3.4, "longest_run": "Our DFT code, BLYP single point with band energies (28 atoms, 96 k-points, bands at 35 k-points, spin-polarised): 99 s on 16 vCPUs (AMD EPYC)", "notes_on_the_results": {"notes": ["Its relaxation moved far from the starting structure, so its bonding may differ from the real crystal's."]}}, {"method": "PBE", "program": "VASP 6.6.1", "qualified_as": {"magnetic order": "undecided", "net spin moment": "in its own antiferromagnetic order"}, "values": {"magnetic order": "antiferromagnetic", "net spin moment": 0.0, "spin moment of Eu": 6.75}}, {"method": "PBE", "program": "our DFT code", "qualified_as": {"magnetic order": "undecided", "net spin moment": "in its own antiferromagnetic order"}, "values": {"magnetic order": "antiferromagnetic", "net spin moment": 0.0, "spin moment of Eu": 6.78}, "vCPU_hours": 3.2, "longest_run": "Our DFT code, PBE single point with band energies (28 atoms, 120 k-points, bands at 93 k-points, spin-polarised): 2.7 min on 16 vCPUs (AMD EPYC)"}, {"method": "PBEsol", "program": "our DFT code", "qualified_as": {"magnetic order": "undecided", "net spin moment": "in its own antiferromagnetic order"}, "caution": "Some of these results are doubtful; see the notes after them.", "values": {"magnetic order": "antiferromagnetic", "net spin moment": 0.0, "spin moment of Eu": 6.73}, "vCPU_hours": 2.2, "longest_run": "Our DFT code, PBEsol single point with band energies (14 atoms, 256 k-points, bands at 50 k-points, spin-polarised): 71 s on 16 vCPUs (Intel Xeon)"}, {"method": "PBEsol", "program": "VASP 6.6.1", "qualified_as": {"magnetic order": "undecided", "net spin moment": "in its own antiferromagnetic order"}, "caution": "Some of these results are doubtful; see the notes after them.", "values": {"magnetic order": "antiferromagnetic", "net spin moment": 0.0, "spin moment of Eu": 6.7}}, {"method": "revPBE", "program": "our DFT code", "qualified_as": {"net spin moment": "in its own antiferromagnetic order"}, "values": {"magnetic order": "antiferromagnetic", "net spin moment": 0.0, "spin moment of Eu": 6.81}, "vCPU_hours": 5.3, "longest_run": "Our DFT code, revPBE single point with band energies (28 atoms, 120 k-points, bands at 67 k-points, spin-polarised): 4.2 min on 16 vCPUs (AMD EPYC)"}, {"method": "RPBE", "program": "our DFT code", "qualified_as": {"net spin moment": "in its own antiferromagnetic order"}, "caution": "Some of these results are doubtful; see the notes after them.", "values": {"magnetic order": "antiferromagnetic", "net spin moment": 0.0, "spin moment of Eu": 6.81}, "vCPU_hours": 2.7, "longest_run": "Our DFT code, RPBE single point with band energies (28 atoms, 48 k-points, bands at 66 k-points, spin-polarised): 1.9 min on 16 vCPUs (AMD EPYC)", "notes_on_the_results": {"notes": ["Its relaxation moved far from the starting structure, so its bonding may differ from the real crystal's."]}}], "GGAs with dispersion forces": [{"method": "BEEF-vdW", "program": "VASP 6.6.1", "qualified_as": {"magnetic order": "undecided", "net spin moment": "in its own antiferromagnetic order"}, "values": {"magnetic order": "antiferromagnetic", "net spin moment": 0.0, "spin moment of Eu": 6.86}}, {"method": "optB86b-vdW", "program": "VASP 6.6.1", "qualified_as": {"magnetic order": "undecided", "net spin moment": "in its own antiferromagnetic order"}, "caution": "Some of these results are doubtful; see the notes after them.", "values": {"magnetic order": "antiferromagnetic", "net spin moment": 0.0, "spin moment of Eu": 6.73}}, {"method": "optB88-vdW", "program": "VASP 6.6.1", "qualified_as": {"net spin moment": "in its own antiferromagnetic order"}, "caution": "Some of these results are doubtful; see the notes after them.", "values": {"magnetic order": "antiferromagnetic", "net spin moment": 0.0, "spin moment of Eu": 6.75}}, {"method": "PBE+D3", "program": "our DFT code", "qualified_as": {"magnetic order": "undecided", "net spin moment": "in its own antiferromagnetic order"}, "caution": "Some of these results are doubtful; see the notes after them.", "values": {"magnetic order": "antiferromagnetic", "net spin moment": 0.0, "spin moment of Eu": 6.74}, "vCPU_hours": 2.5, "longest_run": "Our DFT code, PBE+D3 single point with band energies (14 atoms, 256 k-points, bands at 215 k-points, spin-polarised): 1.9 min on 16 vCPUs (Intel Xeon)"}, {"method": "rev-vdW-DF2", "program": "VASP 6.6.1", "qualified_as": {"magnetic order": "undecided", "net spin moment": "in its own antiferromagnetic order"}, "caution": "Some of these results are doubtful; see the notes after them.", "values": {"magnetic order": "antiferromagnetic", "net spin moment": 0.0, "spin moment of Eu": 6.74}}, {"method": "revPBE+D3", "program": "our DFT code", "qualified_as": {"magnetic order": "undecided", "net spin moment": "in its own antiferromagnetic order"}, "values": {"magnetic order": "antiferromagnetic", "net spin moment": 0.0, "spin moment of Eu": 6.74}, "vCPU_hours": 2.5, "longest_run": "Our DFT code, revPBE+D3 single point with band energies (14 atoms, 288 k-points, bands at 221 k-points, spin-polarised): 2.9 min on 16 vCPUs (Intel Xeon)"}, {"method": "rVV10", "program": "VASP 6.6.1", "qualified_as": {"magnetic order": "undecided", "net spin moment": "in its own antiferromagnetic order"}, "caution": "Some of these results are doubtful; see the notes after them.", "values": {"magnetic order": "antiferromagnetic", "net spin moment": 0.0, "spin moment of Eu": 6.72}}, {"method": "vdW-DF-cx", "program": "VASP 6.6.1", "qualified_as": {"magnetic order": "undecided", "net spin moment": "in its own antiferromagnetic order"}, "values": {"magnetic order": "antiferromagnetic", "net spin moment": 0.0, "spin moment of Eu": 6.72}}, {"method": "vdW-DF2", "program": "VASP 6.6.1", "qualified_as": {"magnetic order": "undecided", "net spin moment": "in its own antiferromagnetic order"}, "caution": "Some of these results are doubtful; see the notes after them.", "values": {"magnetic order": "antiferromagnetic", "net spin moment": 0.0, "spin moment of Eu": 6.78}}, {"method": "vdW-DF3-opt2", "program": "VASP 6.6.1", "qualified_as": {"magnetic order": "undecided", "net spin moment": "in its own antiferromagnetic order"}, "caution": "Some of these results are doubtful; see the notes after them.", "values": {"magnetic order": "antiferromagnetic", "net spin moment": 0.0, "spin moment of Eu": 6.73}}], "meta-GGAs": [{"method": "LAK", "program": "VASP 6.6.1", "qualified_as": {"magnetic order": "undecided"}, "values": {"magnetic order": "ferromagnetic", "net spin moment": 7.0, "spin moment of Eu": 6.89}}, {"method": "r²SCAN", "program": "our DFT code", "qualified_as": {"net spin moment": "in its own antiferromagnetic order"}, "values": {"magnetic order": "antiferromagnetic", "net spin moment": 0.0, "spin moment of Eu": 6.85}, "vCPU_hours": 3.8, "longest_run": "Our DFT code, r²SCAN single point with band energies (28 atoms, 128 k-points, bands at 55 k-points, spin-polarised): 3.9 min on 16 vCPUs (AMD EPYC)"}, {"method": "r²SCAN", "program": "VASP 6.6.1", "qualified_as": {"net spin moment": "in its own antiferromagnetic order"}, "values": {"magnetic order": "antiferromagnetic", "net spin moment": 0.0, "spin moment of Eu": 6.82}}, {"method": "r²SCAN", "program": "ABINIT 10.8.3", "qualified_as": {"net spin moment": "in its own antiferromagnetic order"}, "values": {"magnetic order": "antiferromagnetic", "net spin moment": 0.0, "spin moment of Eu": 6.78}}, {"method": "r²SCAN+D3", "program": "our DFT code", "qualified_as": {"net spin moment": "in its own antiferromagnetic order"}, "values": {"magnetic order": "antiferromagnetic", "net spin moment": 0.0, "spin moment of Eu": 6.83}, "vCPU_hours": 3.5, "longest_run": "Our DFT code, r²SCAN+D3 single point with band energies (28 atoms, 128 k-points, bands at 55 k-points, spin-polarised): 2.2 min on 16 vCPUs (AMD EPYC)"}, {"method": "r²SCAN+D4", "program": "our DFT code", "qualified_as": {"net spin moment": "in its own antiferromagnetic order"}, "values": {"magnetic order": "antiferromagnetic", "net spin moment": 0.0, "spin moment of Eu": 6.84}, "vCPU_hours": 3.7, "longest_run": "Our DFT code, r²SCAN+D4 single point with band energies (28 atoms, 128 k-points, bands at 55 k-points, spin-polarised): 2.1 min on 16 vCPUs (AMD EPYC)"}, {"method": "r²SCAN+rVV10", "program": "our DFT code", "qualified_as": {"net spin moment": "in its own antiferromagnetic order"}, "values": {"magnetic order": "antiferromagnetic", "net spin moment": 0.0, "spin moment of Eu": 6.83}, "vCPU_hours": 3.7, "longest_run": "Our DFT code, r²SCAN+rVV10 single point with band energies (28 atoms, 128 k-points, bands at 55 k-points, spin-polarised): 3.2 min on 16 vCPUs (AMD EPYC)"}], "hybrid functionals": [{"method": "B3LYP", "program": "our DFT code", "qualified_as": {"magnetic order": "undecided", "net spin moment": "in its own antiferromagnetic order"}, "values": {"magnetic order": "antiferromagnetic", "net spin moment": 0.0, "spin moment of Eu": 6.92}, "vCPU_hours": 27, "longest_run": "Our DFT code, B3LYP single point (28 atoms, 8 k-points, spin-polarised): 6.4 min on 32 vCPUs (AMD EPYC)"}, {"method": "HSE06", "program": "our DFT code", "qualified_as": {"magnetic order": "undecided", "net spin moment": "in its own antiferromagnetic order"}, "values": {"magnetic order": "antiferromagnetic", "net spin moment": 0.0, "spin moment of Eu": 6.92}, "vCPU_hours": 23, "longest_run": "Our DFT code, HSE06 single point (28 atoms, 8 k-points, spin-polarised): 8.6 min on 32 vCPUs (AMD EPYC)"}, {"method": "HSE06+D3", "program": "our DFT code", "qualified_as": {"magnetic order": "undecided", "net spin moment": "in its own antiferromagnetic order"}, "values": {"magnetic order": "antiferromagnetic", "net spin moment": 0.0, "spin moment of Eu": 6.91}, "vCPU_hours": 27, "longest_run": "Our DFT code, HSE06+D3 single point (28 atoms, 8 k-points, spin-polarised): 14 min on 32 vCPUs (Intel Xeon)"}, {"method": "HSEsol", "program": "our DFT code", "qualified_as": {"magnetic order": "undecided", "net spin moment": "in its own antiferromagnetic order"}, "values": {"magnetic order": "antiferromagnetic", "net spin moment": 0.0, "spin moment of Eu": 6.91}, "vCPU_hours": 63, "longest_run": "Our DFT code, HSEsol relaxation (28 atoms, 8 k-points, spin-polarised, 6 steps): 32 min on 32 vCPUs (Intel Xeon)"}, {"method": "PBE0", "program": "our DFT code", "qualified_as": {"magnetic order": "undecided", "net spin moment": "in its own antiferromagnetic order"}, "values": {"magnetic order": "antiferromagnetic", "net spin moment": 0.0, "spin moment of Eu": 6.92}, "vCPU_hours": 25, "longest_run": "Our DFT code, PBE0 single point (28 atoms, 8 k-points, spin-polarised): 9.9 min on 32 vCPUs (Intel Xeon)"}, {"method": "r²SCAN0", "program": "our DFT code", "qualified_as": {"magnetic order": "undecided", "net spin moment": "in its own antiferromagnetic order"}, "values": {"magnetic order": "antiferromagnetic", "net spin moment": 0.0, "spin moment of Eu": 6.94}, "vCPU_hours": 25, "longest_run": "Our DFT code, r²SCAN0 single point (28 atoms, 8 k-points, spin-polarised): 8.7 min on 32 vCPUs (Intel Xeon)"}, {"method": "r²SCANh", "program": "our DFT code", "qualified_as": {"magnetic order": "undecided", "net spin moment": "in its own antiferromagnetic order"}, "values": {"magnetic order": "antiferromagnetic", "net spin moment": 0.0, "spin moment of Eu": 6.91}, "vCPU_hours": 29, "longest_run": "Our DFT code, r²SCANh single point (28 atoms, 8 k-points, spin-polarised): 13 min on 32 vCPUs (Intel Xeon)"}]}, "without_a_value": [{"methods": ["SCAN in VASP"], "why": "Our set-up doesn't run it."}, {"methods": ["revTPSS in VASP"], "why": "Our set-up doesn't run it."}, {"methods": ["MS2 in VASP"], "why": "Our set-up doesn't run it."}, {"methods": ["r²SCAN-L in VASP"], "why": "Our set-up doesn't run it."}, {"methods": ["OFR2 in VASP"], "why": "Our set-up doesn't run it."}, {"methods": ["linear response for U and V", "linear response for U and V in r²SCAN"], "why": "Our set-up doesn't run it: Linear response is set up here to give a U to the d shells of Sc to Cu, Y to Ag and Hf to Au, and this crystal has none of those."}], "notes_on_the_results": {"notes_on_several_methods": [{"methods": ["AM05", "PBE in VASP 6.6.1", "PBEsol", "optB86b-vdW", "optB88-vdW", "PBE+D3", "rev-vdW-DF2", "rVV10", "vdW-DF2", "vdW-DF3-opt2"], "note": "The order that is lowest in the list has no final run to set against this one, so the pattern of the opposed spins is in doubt."}]}}